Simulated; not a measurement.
{"film": "amorphous In–Ga–Zn oxide (In:Ga:Zn = 5:1:3)", "defect": "one N in place of an O", "method": "Plane-wave PAW DFT in our DFT code, at the one k-point (¼, ¼, ¼) and at the film's own fixed lattice. r²SCAN found the structures, with the middle of a smooth cutoff at 330 eV in the searches and then at 540 eV. HSE06, DD-PBE0 and HISS are single points at those structures, at 510 eV. DD-PBE0 has 1/ε∞ = 0.255 of exact exchange, by the film's calculated ε∞, and HISS is a double range-separated hybrid. An even number of electrons was relaxed without spin, and then tested for a lower magnetic state in r²SCAN, but not in the hybrids. \"HSE06, relaxed\" is no single point, but has each structure converged again in HSE06. At each charge DFT relaxed starting structures about the site. Where a first round of those gave a form of the wanted sort, with an even number of electrons, a learned potential proposed more. The lowest form of that sort was taken, which needn't be the lowest in the cell. Where hops were searched, it then settled, step by step, into any lower minimum that it reaches with its charge kept, either over less than 0.2 eV or, if that minimum is no hop away, by a way no higher than its lowest hop. The film wasn't annealed about it. At −1 it's the ion N³⁻ at the chosen O's site, or within 2.5 Å of it. At 0 that N has one hole, and at +1 it's bonded to a neighbouring O, wherever the two then lie. A lone N with two holes, or one that is bonded to several O, wasn't searched. A single hole counts as trapped if two atoms have at least 0.45 of its spin in r²SCAN, by Hirshfeld's moments. r²SCAN tends to spread a hole, and to distort the film too little about it. It may find none where a hybrid would, and the hybrids' single points may bind one too weakly. That, or a missed form, would make the correlation energy U too low. A formation energy has the Fermi level at the same method's conduction edge, counts N from ½N₂ and O from ½O₂ at rest, and has Kumagai and Oba's correction for a charge's images. A level (q/q′) is the Fermi level at which those charges' lowest forms tie. Unless they say otherwise, levels are counted from the same method's conduction edge in the perfect cell, with its atoms at rest, so a positive one is in the band. The valence edge is that cell's highest filled level, and a level under it means that the holes would rather be in the band. Two charges' forms may lie at different places, and what is calculated from both then includes the energy of that move. A site that has no such form, as one that traps nothing, has no value. Two sites that lead to one form count once. Each quantity is over the sites that have it in all the methods shown, if there are at least four, and a method that lacks over a fifth of its sites isn't shown. Any groups are by the metals about the defect's anion, or for a level or a filling about the O that was taken out.", "film's_making": "The film is modelled by 6 cubic, periodic and stoichiometric cells of 168 atoms, with no surface and no hydrogen of their own. A learned potential cooled each from a melt, at 10 K/ps from 1,900 to 700 K, at no pressure. 2 more of this film's cells were dropped for beginning to crystallise. r²SCAN relaxed the cells to zero pressure, though a cube keeps a shear stress of about 1 GPa, and aged them: it put a vacancy (neutral, and +2) or a proton at each O, or a hydride beside each metal atom, relaxed, undid that and relaxed again, and kept any form that was over 0.04 eV lower with no O–O or metal–metal bond. A wider search can still find lower ones. A sputtered or ALD film isn't made so, and its structure may differ.", "known_errors": {"levels": "At 30 sites of ten such defects in three compositions, r²SCAN's search was repeated with up to twice the starts and other random shakes. Of their 55 forms, 51 kept their energy within 0.05 eV. The other four differed by 0.3 to 0.5 eV (20 to 35% of r²SCAN's mean gap), two each way, so a search can miss a lower form. In cells four times as large, relaxed again in r²SCAN at the lower cutoff and with no new search, 55 formation energies moved by 0.13 eV, and 39 levels by 0.12 (root mean squares; both about 9% of that gap). Those of charged added O, of two holes and of two trapped electrons moved by up to 0.5. At the same structures, 16 r²SCAN levels differed in VASP by 0.04 eV, and 47 formation energies by 0.08 (root mean squares; 3 and 6% of that gap). From each method's conduction edge, 27 two-electron levels of added O, and of N, F or Cl in an O's place, lay on average 0.60 eV higher in r²SCAN than in the RPA with G₀W₀'s edge, and 0.42 higher in HSE06 (20 and 14% of G₀W₀'s gap). DD-PBE0's and HISS's differed from the RPA's by 2 and 4% of it (root mean squares)."}, "lab_check": {"levels": "No energy or level of this defect in an amorphous film was compared with a measurement, so those and their trends with composition are unchecked. In crystals, the enthalpies of making Zn₃N₂, GaN and InN from their metals' oxides and N₂, with O₂ given off, were compared with measured ones, at 298 K and with r²SCAN's harmonic modes. HSE06's were 8% too low (0.39 eV for each N; a root mean square), which misses our bar of 0.2 eV, DD-PBE0's 8%, r²SCAN's 6% and HISS's 3%. HSE06's changes between metals were off by 22% of the measured changes, within our bar of 50%. In crystalline ZnO, the (0/−1) level's depth under the conduction edge was compared with a measured optical threshold. HSE06's was 45% too shallow (0.95 eV), which misses our bar of 0.3 eV, r²SCAN's 72%, DD-PBE0's 30% and HISS's 27%, though a threshold can overstate a level's depth. There HSE06 puts most of the neutral form's hole on N, as is observed. The level's change between oxides is unchecked. HSE06's gap of amorphous InGaZnO₄ is 21% under measured ones, and DD-PBE0's and HISS's are 8 to 9% over."}, "density_g/cm³": 6.31, "sites": "12 in 6 cells, each an O that was chosen at random, apart from its cell's others", "of_which_are_in_a_lower_form_of_their_cell,_to_which_the_defect_led,_and_needn't_be_typical": 1, "mean_gap_eV": {"r²SCAN": 1.05, "HSE06": 2.11, "DD-PBE0": 2.85, "HISS": 3.02, "HSE06, relaxed": 2.16}, "sites_with_a_form_from_r²SCAN's_search,_by_charge": {"+1": 12, "0": 12, "−1": 12}, "sites_with_both_even_charges,_by_the_stablest_at_the_conduction_edge": {"r²SCAN": {"−1": 9, "0": 3}, "HSE06": {"−1": 10, "0": 1, "+1": 1}, "DD-PBE0": {"−1": 12}, "HISS": {"−1": 12}, "HSE06, relaxed": {"−1": 9, "0": 2}}, "the level (+1/−1) from the conduction edge, in eV": {"sites": 11, "mean": {"r²SCAN": -0.41, "HSE06": -0.53, "DD-PBE0": -0.86, "HISS": -0.91, "HSE06, relaxed": -0.57}, "standard_deviation": {"r²SCAN": 0.26, "HSE06": 0.28, "DD-PBE0": 0.28, "HISS": 0.33, "HSE06, relaxed": 0.27}, "least": {"r²SCAN": -0.79, "HSE06": -0.96, "DD-PBE0": -1.29, "HISS": -1.42, "HSE06, relaxed": -0.98}, "most": {"r²SCAN": 0.17, "HSE06": 0.07, "DD-PBE0": -0.25, "HISS": -0.24, "HSE06, relaxed": 0.02}}, "the level (+1/0) from the conduction edge, in eV": {"sites": 11, "mean": {"r²SCAN": -0.55, "HSE06": -0.51, "DD-PBE0": -0.83, "HISS": -0.97, "HSE06, relaxed": -0.54}, "standard_deviation": {"r²SCAN": 0.31, "HSE06": 0.39, "DD-PBE0": 0.4, "HISS": 0.55, "HSE06, relaxed": 0.38}, "least": {"r²SCAN": -1.03, "HSE06": -1.15, "DD-PBE0": -1.5, "HISS": -1.83, "HSE06, relaxed": -1.15}, "most": {"r²SCAN": -0.06, "HSE06": 0.05, "DD-PBE0": -0.26, "HISS": -0.17, "HSE06, relaxed": 0.03}}, "the level (0/−1) from the conduction edge, in eV": {"sites": 10, "mean": {"r²SCAN": -0.25, "HSE06": -0.55, "DD-PBE0": -0.86, "HISS": -0.83, "HSE06, relaxed": -0.58}, "standard_deviation": {"r²SCAN": 0.42, "HSE06": 0.48, "DD-PBE0": 0.49, "HISS": 0.57, "HSE06, relaxed": 0.47}, "least": {"r²SCAN": -0.81, "HSE06": -1.16, "DD-PBE0": -1.49, "HISS": -1.68, "HSE06, relaxed": -1.2}, "most": {"r²SCAN": 0.4, "HSE06": 0.12, "DD-PBE0": -0.19, "HISS": -0.07, "HSE06, relaxed": 0.08}}, "the level (+1/−1) over the valence edge, in eV": {"sites": 11, "mean": {"r²SCAN": 0.64, "HSE06": 1.57, "DD-PBE0": 1.99, "HISS": 2.11, "HSE06, relaxed": 1.59}, "standard_deviation": {"r²SCAN": 0.23, "HSE06": 0.24, "DD-PBE0": 0.24, "HISS": 0.28, "HSE06, relaxed": 0.24}, "least": {"r²SCAN": 0.34, "HSE06": 1.22, "DD-PBE0": 1.64, "HISS": 1.71, "HSE06, relaxed": 1.23}, "most": {"r²SCAN": 1.16, "HSE06": 2.12, "DD-PBE0": 2.54, "HISS": 2.72, "HSE06, relaxed": 2.14}}, "the level (+1/0) over the valence edge, in eV": {"sites": 11, "mean": {"r²SCAN": 0.5, "HSE06": 1.6, "DD-PBE0": 2.01, "HISS": 2.05, "HSE06, relaxed": 1.61}, "standard_deviation": {"r²SCAN": 0.25, "HSE06": 0.33, "DD-PBE0": 0.34, "HISS": 0.48, "HSE06, relaxed": 0.33}, "least": {"r²SCAN": 0.05, "HSE06": 0.95, "DD-PBE0": 1.35, "HISS": 1.21, "HSE06, relaxed": 1.01}, "most": {"r²SCAN": 0.92, "HSE06": 2.07, "DD-PBE0": 2.48, "HISS": 2.85, "HSE06, relaxed": 2.08}}, "the level (0/−1) over the valence edge, in eV": {"sites": 10, "mean": {"r²SCAN": 0.8, "HSE06": 1.56, "DD-PBE0": 1.98, "HISS": 2.18, "HSE06, relaxed": 1.58}, "standard_deviation": {"r²SCAN": 0.42, "HSE06": 0.48, "DD-PBE0": 0.49, "HISS": 0.58, "HSE06, relaxed": 0.47}, "least": {"r²SCAN": 0.27, "HSE06": 0.9, "DD-PBE0": 1.3, "HISS": 1.28, "HSE06, relaxed": 0.91}, "most": {"r²SCAN": 1.4, "HSE06": 2.22, "DD-PBE0": 2.66, "HISS": 2.98, "HSE06, relaxed": 2.24}}, "the correlation energy U, which is the second electron's level less the first's, in eV": {"sites": 10, "mean": {"r²SCAN": 0.31, "HSE06": -0.03, "DD-PBE0": -0.02, "HISS": 0.13, "HSE06, relaxed": -0.03}, "standard_deviation": {"r²SCAN": 0.51, "HSE06": 0.68, "DD-PBE0": 0.7, "HISS": 0.91, "HSE06, relaxed": 0.66}, "least": {"r²SCAN": -0.42, "HSE06": -1.07, "DD-PBE0": -1.1, "HISS": -1.34, "HSE06, relaxed": -1.01}, "most": {"r²SCAN": 1.35, "HSE06": 1.27, "DD-PBE0": 1.31, "HISS": 1.76, "HSE06, relaxed": 1.23}}, "the formation energy at charge +1, in eV": {"sites": 12, "mean": {"r²SCAN": 5.16, "HSE06": 5.23, "DD-PBE0": 5.57, "HISS": 5.82, "HSE06, relaxed": 5.26}, "standard_deviation": {"r²SCAN": 0.36, "HSE06": 0.39, "DD-PBE0": 0.4, "HISS": 0.5, "HSE06, relaxed": 0.39}, "least": {"r²SCAN": 4.6, "HSE06": 4.62, "DD-PBE0": 4.94, "HISS": 4.96, "HSE06, relaxed": 4.62}, "most": {"r²SCAN": 5.9, "HSE06": 5.99, "DD-PBE0": 6.34, "HISS": 6.7, "HSE06, relaxed": 5.98}}, "the formation energy at charge 0, in eV": {"sites": 11, "mean": {"r²SCAN": 4.61, "HSE06": 4.72, "DD-PBE0": 4.73, "HISS": 4.85, "HSE06, relaxed": 4.71}, "standard_deviation": {"r²SCAN": 0.23, "HSE06": 0.25, "DD-PBE0": 0.25, "HISS": 0.3, "HSE06, relaxed": 0.24}, "least": {"r²SCAN": 4.24, "HSE06": 4.37, "DD-PBE0": 4.38, "HISS": 4.45, "HSE06, relaxed": 4.37}, "most": {"r²SCAN": 5.03, "HSE06": 5.13, "DD-PBE0": 5.15, "HISS": 5.3, "HSE06, relaxed": 5.13}}, "the formation energy at charge −1, in eV": {"sites": 11, "mean": {"r²SCAN": 4.37, "HSE06": 4.18, "DD-PBE0": 3.88, "HISS": 4.02, "HSE06, relaxed": 4.14}, "standard_deviation": {"r²SCAN": 0.41, "HSE06": 0.41, "DD-PBE0": 0.41, "HISS": 0.44, "HSE06, relaxed": 0.41}, "least": {"r²SCAN": 3.79, "HSE06": 3.62, "DD-PBE0": 3.31, "HISS": 3.45, "HSE06, relaxed": 3.57}, "most": {"r²SCAN": 5.07, "HSE06": 4.87, "DD-PBE0": 4.57, "HISS": 4.77, "HSE06, relaxed": 4.83}}, "the energy of filling the same site's vacancy from ½N₂, from charge 0 to −1, with electrons at the conduction edge, in eV": {"sites": 9, "mean": {"r²SCAN": 0.74, "HSE06": 0.76, "DD-PBE0": 0.43, "HISS": 0.15}, "standard_deviation": {"r²SCAN": 0.84, "HSE06": 0.87, "DD-PBE0": 0.87, "HISS": 0.91}, "least": {"r²SCAN": -0.51, "HSE06": -0.53, "DD-PBE0": -0.87, "HISS": -1.22}, "most": {"r²SCAN": 1.79, "HSE06": 1.89, "DD-PBE0": 1.56, "HISS": 1.32}, "note": "Those that have it needn't be typical."}, "the energy of filling the same site's vacancy from ½N₂, from charge +2 to −1, with electrons at the conduction edge, in eV": {"sites": 7, "mean": {"r²SCAN": 1.69, "HSE06": 1.29, "DD-PBE0": 0.32, "HISS": -0.01, "HSE06, relaxed": 1.18}, "standard_deviation": {"r²SCAN": 0.92, "HSE06": 0.89, "DD-PBE0": 0.89, "HISS": 0.88, "HSE06, relaxed": 0.88}, "least": {"r²SCAN": 0.16, "HSE06": -0.12, "DD-PBE0": -1.08, "HISS": -1.3, "HSE06, relaxed": -0.23}, "most": {"r²SCAN": 2.73, "HSE06": 2.34, "DD-PBE0": 1.37, "HISS": 1.1, "HSE06, relaxed": 2.17}, "note": "Those that have it needn't be typical."}}